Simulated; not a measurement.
{"series": "Core levels of the products of the adsorption of AcOH on NHx-ended nitrides", "what_changes": "the nitride", "about": "These values are gathered from the members' own records, and the series may have further members that aren't given here. A pair of members is compared in the methods that have both. The methods disagree on it if two put it in opposite orders, each by more than any stated margin, and it's otherwise too close to tell if one is within that margin. Signs are counted likewise. A percentage is null where the mean size is within the margin. Agreement between methods doesn't show that they're right.", "quantities": [{"quantity": "O 1s binding energy from the clean face's vacuum level, in eV", "methods_and_checks": ["Plane-wave PAW DFT in VASP 6.6.1, as the difference of total energies with and without a core hole, corrected on a surface for the hole's periodic images. Each functional takes the same structure, which r²SCAN+rVV10 in our DFT code relaxed, mostly from a learned potential's proposal. Each element's binding energies are tied to one measured line, so the functionals' agreement on their size shows little, and it's their changes between members that test them. The runs have a frozen core, and on our test molecules r²SCAN's 2p shifts of Al, Si, P and S were on average 6 to 7% larger than all-electron PySCF's, by up to 0.6 eV, and some metals' were off by as large a share or more. A small shift whose initial- and final-state parts nearly cancel can be off by a larger one. A member with unlike atoms of an element gives the sort that its note names. Unless the quantity names an element, that atom can be of another element from one member to the next, as the one that binds comes first. Outside metals each face has its own zero, its vacuum level, so a change of binding energy between faces includes that of their potentials, and spectra wouldn't show it as it stands. Members can differ in their site and coverage, and their own records have the known errors."], "members": [{"member": "AlN(0001), with NH₂ on three in four of the top Al atoms and NH₃ on the rest", "note": "1s of O in C2H3O2 (which has no bond to the surface), bonded to C; its own record has a doubt; its sort is unchecked against measurements", "r²SCAN": 534.55, "HSE06": 534.49, "PBEsol": 534.68}, {"member": "GaN(0001), with NH₂ on three in four of the top Ga atoms and NH₃ on the rest", "note": "1s of O in C2H3O2 (which has no bond to the surface), bonded to C; its own record has a doubt; its sort is unchecked against measurements", "r²SCAN": 534.74, "HSE06": 534.68, "PBEsol": 534.87}], "agreement": {"margin": 0.1, "all methods": {"on_each_member's_sign": {"agree": 2, "disagree": 0}, "on_each_pair's_order": {"agree": 1, "disagree": 0}}, "HSE06 against r²SCAN": {"on_each_member's_sign": {"agree": 2, "disagree": 0}, "on_each_pair's_order": {"agree": 1, "disagree": 0}, "mean_difference": -0.06, "mean_absolute_difference_as_percent_of_the_mean_size": 0.0, "mean_absolute_difference_in_changes_between_members_as_percent_of_their_mean_size": 0.0}, "PBEsol against r²SCAN": {"on_each_member's_sign": {"agree": 2, "disagree": 0}, "on_each_pair's_order": {"agree": 1, "disagree": 0}, "mean_difference": 0.13, "mean_absolute_difference_as_percent_of_the_mean_size": 0.0, "mean_absolute_difference_in_changes_between_members_as_percent_of_their_mean_size": 0.0}}}, {"quantity": "shift from free AcOH's O bonded to C, in eV", "methods_and_checks": ["Plane-wave PAW DFT in VASP 6.6.1, as the difference of total energies with and without a core hole, corrected on a surface for the hole's periodic images. Each functional takes the same structure, which r²SCAN+rVV10 in our DFT code relaxed, mostly from a learned potential's proposal. Each element's binding energies are tied to one measured line, so the functionals' agreement on their size shows little, and it's their changes between members that test them. The runs have a frozen core, and on our test molecules r²SCAN's 2p shifts of Al, Si, P and S were on average 6 to 7% larger than all-electron PySCF's, by up to 0.6 eV, and some metals' were off by as large a share or more. A small shift whose initial- and final-state parts nearly cancel can be off by a larger one. A member with unlike atoms of an element gives the sort that its note names. Unless the quantity names an element, that atom can be of another element from one member to the next, as the one that binds comes first. Outside metals each face has its own zero, its vacuum level, so a change of binding energy between faces includes that of their potentials, and spectra wouldn't show it as it stands. Members can differ in their site and coverage, and their own records have the known errors."], "members": [{"member": "AlN(0001), with NH₂ on three in four of the top Al atoms and NH₃ on the rest", "note": "1s of O in C2H3O2 (which has no bond to the surface), bonded to C; counted from free AcOH's O bonded to C; its own record has a doubt; its sort is unchecked against measurements", "r²SCAN": -3.64, "HSE06": -3.7, "PBEsol": -3.58}, {"member": "GaN(0001), with NH₂ on three in four of the top Ga atoms and NH₃ on the rest", "note": "1s of O in C2H3O2 (which has no bond to the surface), bonded to C; counted from free AcOH's O bonded to C; its own record has a doubt; its sort is unchecked against measurements", "r²SCAN": -3.45, "HSE06": -3.51, "PBEsol": -3.39}], "agreement": {"margin": 0.1, "all methods": {"on_each_member's_sign": {"agree": 2, "disagree": 0}, "on_each_pair's_order": {"agree": 1, "disagree": 0}}, "HSE06 against r²SCAN": {"on_each_member's_sign": {"agree": 2, "disagree": 0}, "on_each_pair's_order": {"agree": 1, "disagree": 0}, "mean_difference": -0.06, "mean_absolute_difference_as_percent_of_the_mean_size": 1.7, "mean_absolute_difference_in_changes_between_members_as_percent_of_their_mean_size": 0.0}, "PBEsol against r²SCAN": {"on_each_member's_sign": {"agree": 2, "disagree": 0}, "on_each_pair's_order": {"agree": 1, "disagree": 0}, "mean_difference": 0.06, "mean_absolute_difference_as_percent_of_the_mean_size": 1.7, "mean_absolute_difference_in_changes_between_members_as_percent_of_their_mean_size": 0.0}}}, {"quantity": "C 1s binding energy from the clean face's vacuum level, in eV", "methods_and_checks": ["Plane-wave PAW DFT in VASP 6.6.1, as the difference of total energies with and without a core hole, corrected on a surface for the hole's periodic images. Each functional takes the same structure, which r²SCAN+rVV10 in our DFT code relaxed, mostly from a learned potential's proposal. Each element's binding energies are tied to one measured line, so the functionals' agreement on their size shows little, and it's their changes between members that test them. The runs have a frozen core, and on our test molecules r²SCAN's 2p shifts of Al, Si, P and S were on average 6 to 7% larger than all-electron PySCF's, by up to 0.6 eV, and some metals' were off by as large a share or more. A small shift whose initial- and final-state parts nearly cancel can be off by a larger one. A member with unlike atoms of an element gives the sort that its note names. Unless the quantity names an element, that atom can be of another element from one member to the next, as the one that binds comes first. Outside metals each face has its own zero, its vacuum level, so a change of binding energy between faces includes that of their potentials, and spectra wouldn't show it as it stands. Members can differ in their site and coverage, and their own records have the known errors."], "members": [{"member": "AlN(0001), with NH₂ on three in four of the top Al atoms and NH₃ on the rest", "note": "1s of C in C2H3O2 (which has no bond to the surface), bonded to 2 O and C; its own record has a doubt; its sort is unchecked against measurements", "r²SCAN": 291.62, "HSE06": 291.82, "PBEsol": 291.57}, {"member": "GaN(0001), with NH₂ on three in four of the top Ga atoms and NH₃ on the rest", "note": "1s of C in C2H3O2 (which has no bond to the surface), bonded to 2 O and C; its own record has a doubt; its sort is unchecked against measurements", "r²SCAN": 291.8, "HSE06": 292.01, "PBEsol": 291.74}], "agreement": {"margin": 0.1, "all methods": {"on_each_member's_sign": {"agree": 2, "disagree": 0}, "on_each_pair's_order": {"agree": 1, "disagree": 0}}, "HSE06 against r²SCAN": {"on_each_member's_sign": {"agree": 2, "disagree": 0}, "on_each_pair's_order": {"agree": 1, "disagree": 0}, "mean_difference": 0.205, "mean_absolute_difference_as_percent_of_the_mean_size": 0.1, "mean_absolute_difference_in_changes_between_members_as_percent_of_their_mean_size": 5.6}, "PBEsol against r²SCAN": {"on_each_member's_sign": {"agree": 2, "disagree": 0}, "on_each_pair's_order": {"agree": 1, "disagree": 0}, "mean_difference": -0.055, "mean_absolute_difference_as_percent_of_the_mean_size": 0.0, "mean_absolute_difference_in_changes_between_members_as_percent_of_their_mean_size": 5.6}}}, {"quantity": "shift from free AcOH's C bonded to 2 O and C, in eV", "methods_and_checks": ["Plane-wave PAW DFT in VASP 6.6.1, as the difference of total energies with and without a core hole, corrected on a surface for the hole's periodic images. Each functional takes the same structure, which r²SCAN+rVV10 in our DFT code relaxed, mostly from a learned potential's proposal. Each element's binding energies are tied to one measured line, so the functionals' agreement on their size shows little, and it's their changes between members that test them. The runs have a frozen core, and on our test molecules r²SCAN's 2p shifts of Al, Si, P and S were on average 6 to 7% larger than all-electron PySCF's, by up to 0.6 eV, and some metals' were off by as large a share or more. A small shift whose initial- and final-state parts nearly cancel can be off by a larger one. A member with unlike atoms of an element gives the sort that its note names. Unless the quantity names an element, that atom can be of another element from one member to the next, as the one that binds comes first. Outside metals each face has its own zero, its vacuum level, so a change of binding energy between faces includes that of their potentials, and spectra wouldn't show it as it stands. Members can differ in their site and coverage, and their own records have the known errors."], "members": [{"member": "AlN(0001), with NH₂ on three in four of the top Al atoms and NH₃ on the rest", "note": "1s of C in C2H3O2 (which has no bond to the surface), bonded to 2 O and C; counted from free AcOH's C bonded to 2 O and C; its own record has a doubt; its sort is unchecked against measurements", "r²SCAN": -3.64, "HSE06": -3.65, "PBEsol": -3.59}, {"member": "GaN(0001), with NH₂ on three in four of the top Ga atoms and NH₃ on the rest", "note": "1s of C in C2H3O2 (which has no bond to the surface), bonded to 2 O and C; counted from free AcOH's C bonded to 2 O and C; its own record has a doubt; its sort is unchecked against measurements", "r²SCAN": -3.46, "HSE06": -3.47, "PBEsol": -3.43}], "agreement": {"margin": 0.1, "all methods": {"on_each_member's_sign": {"agree": 2, "disagree": 0}, "on_each_pair's_order": {"agree": 1, "disagree": 0}}, "HSE06 against r²SCAN": {"on_each_member's_sign": {"agree": 2, "disagree": 0}, "on_each_pair's_order": {"agree": 1, "disagree": 0}, "mean_difference": -0.01, "mean_absolute_difference_as_percent_of_the_mean_size": 0.3, "mean_absolute_difference_in_changes_between_members_as_percent_of_their_mean_size": 0.0}, "PBEsol against r²SCAN": {"on_each_member's_sign": {"agree": 2, "disagree": 0}, "on_each_pair's_order": {"agree": 1, "disagree": 0}, "mean_difference": 0.04, "mean_absolute_difference_as_percent_of_the_mean_size": 1.1, "mean_absolute_difference_in_changes_between_members_as_percent_of_their_mean_size": 11.1}}}, {"quantity": "shift from free AcOH's C bonded to 3 H and C, in eV", "methods_and_checks": ["Plane-wave PAW DFT in VASP 6.6.1, as the difference of total energies with and without a core hole, corrected on a surface for the hole's periodic images. Each functional takes the same structure, which r²SCAN+rVV10 in our DFT code relaxed, mostly from a learned potential's proposal. Each element's binding energies are tied to one measured line, so the functionals' agreement on their size shows little, and it's their changes between members that test them. The runs have a frozen core, and on our test molecules r²SCAN's 2p shifts of Al, Si, P and S were on average 6 to 7% larger than all-electron PySCF's, by up to 0.6 eV, and some metals' were off by as large a share or more. A small shift whose initial- and final-state parts nearly cancel can be off by a larger one. A member with unlike atoms of an element gives the sort that its note names. Unless the quantity names an element, that atom can be of another element from one member to the next, as the one that binds comes first. Outside metals each face has its own zero, its vacuum level, so a change of binding energy between faces includes that of their potentials, and spectra wouldn't show it as it stands. Members can differ in their site and coverage, and their own records have the known errors."], "members": [{"member": "AlN(0001), with NH₂ on three in four of the top Al atoms and NH₃ on the rest", "note": "1s of C in C2H3O2 (which has no bond to the surface), bonded to 3 H and C; counted from free AcOH's C bonded to 3 H and C; its own record has a doubt; its sort is unchecked against measurements", "r²SCAN": -2.83, "HSE06": -2.83, "PBEsol": -2.79}, {"member": "GaN(0001), with NH₂ on three in four of the top Ga atoms and NH₃ on the rest", "note": "1s of C in C2H3O2 (which has no bond to the surface), bonded to 3 H and C; counted from free AcOH's C bonded to 3 H and C; its own record has a doubt; its sort is unchecked against measurements", "r²SCAN": -2.71, "HSE06": -2.7, "PBEsol": -2.67}], "agreement": {"margin": 0.1, "all methods": {"on_each_member's_sign": {"agree": 2, "disagree": 0}, "on_each_pair's_order": {"agree": 1, "disagree": 0}}, "HSE06 against r²SCAN": {"on_each_member's_sign": {"agree": 2, "disagree": 0}, "on_each_pair's_order": {"agree": 1, "disagree": 0}, "mean_difference": 0.005, "mean_absolute_difference_as_percent_of_the_mean_size": 0.2, "mean_absolute_difference_in_changes_between_members_as_percent_of_their_mean_size": 8.3}, "PBEsol against r²SCAN": {"on_each_member's_sign": {"agree": 2, "disagree": 0}, "on_each_pair's_order": {"agree": 1, "disagree": 0}, "mean_difference": 0.04, "mean_absolute_difference_as_percent_of_the_mean_size": 1.4, "mean_absolute_difference_in_changes_between_members_as_percent_of_their_mean_size": 0.0}}}, {"quantity": "shift from the substrate's own line, of a surface atom that the species has changed, in eV", "methods_and_checks": ["Plane-wave PAW DFT in VASP 6.6.1, as the difference of total energies with and without a core hole, corrected on a surface for the hole's periodic images. Each functional takes the same structure, which r²SCAN+rVV10 in our DFT code relaxed, mostly from a learned potential's proposal. Each element's binding energies are tied to one measured line, so the functionals' agreement on their size shows little, and it's their changes between members that test them. The runs have a frozen core, and on our test molecules r²SCAN's 2p shifts of Al, Si, P and S were on average 6 to 7% larger than all-electron PySCF's, by up to 0.6 eV, and some metals' were off by as large a share or more. A small shift whose initial- and final-state parts nearly cancel can be off by a larger one. A member with unlike atoms of an element gives the sort that its note names. Unless the quantity names an element, that atom can be of another element from one member to the next, as the one that binds comes first. Outside metals each face has its own zero, its vacuum level, so a change of binding energy between faces includes that of their potentials, and spectra wouldn't show it as it stands. Members can differ in their site and coverage, and their own records have the known errors."], "members": [{"member": "AlN(0001), with NH₂ on three in four of the top Al atoms and NH₃ on the rest", "note": "1s of surface N bonded to 3 H and Al; its own record has a doubt; its sort is unchecked against measurements. Its polar slab has a field that, by a PBEsol test of one ending, lowers the top's lines against the substrate's own by roughly 0.55 eV, which can be most of a shift.", "r²SCAN": 2.29, "HSE06": 2.26, "PBEsol": 2.05}, {"member": "GaN(0001), with NH₂ on three in four of the top Ga atoms and NH₃ on the rest", "note": "1s of surface N bonded to 3 H and Ga; its own record has a doubt; its sort is unchecked against measurements. Its polar slab has a field that, by a PBEsol test of one ending, lowers the top's lines against the substrate's own by roughly 0.2 eV, which can be most of a shift.", "r²SCAN": 2.46, "HSE06": 2.42, "PBEsol": 2.16}], "agreement": {"margin": 0.1, "all methods": {"on_each_member's_sign": {"agree": 2, "disagree": 0}, "on_each_pair's_order": {"agree": 1, "disagree": 0}}, "HSE06 against r²SCAN": {"on_each_member's_sign": {"agree": 2, "disagree": 0}, "on_each_pair's_order": {"agree": 1, "disagree": 0}, "mean_difference": -0.035, "mean_absolute_difference_as_percent_of_the_mean_size": 1.5, "mean_absolute_difference_in_changes_between_members_as_percent_of_their_mean_size": 5.9}, "PBEsol against r²SCAN": {"on_each_member's_sign": {"agree": 2, "disagree": 0}, "on_each_pair's_order": {"agree": 1, "disagree": 0}, "mean_difference": -0.27, "mean_absolute_difference_as_percent_of_the_mean_size": 11.4, "mean_absolute_difference_in_changes_between_members_as_percent_of_their_mean_size": 35.3}}}]}